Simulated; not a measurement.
{"formula": "ScMgCuGa", "space_group": "F-43m", "property": "plasma frequency and Fermi velocity", "method": {"name": "r²SCAN", "program": "The DFT code and BoltzTraP2 26.3.1", "known_error": "In our tests on 28 metals, its plasma frequencies missed the measured ones by 13% in the median and were mostly too high, most of all in the magnets Fe and FeSn, at 1.7 and 2.6 times the measured."}, "notes": ["BoltzTraP2 interpolated the bands from 104 irreducible k-points. The sums over the Fermi surface are at 300 K, without spin–orbit coupling. The plasma frequency is Drude's, unscreened. All electrons are taken to have one mean free path λ, which isn't calculated. Correlations that make electrons heavier are left out."], "structure": {"cell": {"a": 6.47}, "sites": [["Sc", "4a", 0, 0, 0], ["Mg", "4b", 0.5, 0.5, 0.5], ["Cu", "4c", 0.25, 0.25, 0.25], ["Ga", "4d", 0.75, 0.75, 0.75]], "relaxed_in": "r²SCAN", "starting_structure": "a calculated one from the Open Quantum Materials Database"}, "values": {"plasma_frequency_eV": 5.52, "rms_fermi_velocity_1e5_m_per_s": 7.96, "resistivity_times_mean_free_path_1e-16_ohm_m2": 12.9}, "ground_state": {"method": "r²SCAN", "program": "dft", "energy_above_hull_meV_per_atom": 53, "magnetic_order": "none"}, "notes_on_the_results": {"notes": ["On their own k-mesh, these sums have 0.31 states per eV and atom at the Fermi level."]}, "run_times": {"this_property": ["r²SCAN single point with band energies, 3 runs (4 atoms, 9×9×9 k-mesh): from 8 s (bands at 47 k-points) to 14 s (bands at 320 k-points) on 4 vCPUs (AMD EPYC), summing to 31 s.", "BoltzTraP2, band interpolation and Boltzmann transport, 2 runs (4 atoms, 2 bands): 6 s (47 irreducible k-points) and 6 s (104 irreducible k-points) on 4 vCPUs (Intel Xeon).", "Together these used 2.9 vCPU-minutes."]}}